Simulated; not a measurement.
{"material": "amorphous Hf₀.₉Be₀.₁O₁.₉ on monolayer MoSe₂", "family": "amorphous insulators on monolayer channels", "design": {"channel": "MoSe2", "host": "Hf", "guest": "Be", "share": 0.1, "nitrogen": 0}, "what": "one periodic stack of amorphous Hf₀.₉Be₀.₁O₁.₉ and monolayer MoSe₂, with two interfaces", "formula": "Be4Hf37Mo12H8O82Se24", "method": "A stack is periodic, with one perfect trigonal prismatic sheet of 12 formula units between the two faces of a film of the insulator. The film was melted and quenched alone by the learned potential PET-MAD, with every mass set to 25 u, and four hydrogens on each face, which extra anions balance (two H₂O in an oxide). Restraints kept it within 21 Å, the anions apart, and each hydrogen on an anion near its face. That potential, with D3's dispersion, laid the sheet on the film and set the stack's height. Then r²SCAN+rVV10 relaxed its atoms for up to about eight steps at Γ, and r²SCAN at one other k-point lined up the sheet and the film's middle by the potentials at their atoms. The insulator's edges are medians over 6 cells of the glass alone, which PET-MAD quenched and r²SCAN relaxed. They are from PBE0 with 1/ε∞ of exact exchange, in one snapshot of PET-MAD's zero-point and 300 K vibrations. The sheet is cut from the 2H crystal, as r²SCAN+rVV10 relaxes that. Its edges are the free sheet's in HSE06, each moved as spin–orbit coupling moves r²SCAN's. The code is our DFT code, but for the crystal, the spin–orbit shifts and the glass's ε∞, which are VASP's.", "check_against_measurements": {"summary": "This method failed its check, against 20 barriers for holes by photoemission on MoS₂ and WS₂ of one or more layers. A change of insulator was 1.31 eV off (root mean square), where 0.5 was allowed and predicting no change gives 1.28. The values were 1.0 eV off, and the worst, one each of TiO₂ and ZnO, 2.5 eV. Three changes of channel on silica were 0.95 eV off, against 0.57. Six conduction edges by internal photoemission were from 0.4 eV too low to 1.4 eV too high. These figures are from before hydrogen was tethered to the anions in the melt. The channel's gap, which the barrier for electrons subtracts, is unchecked, as are the density, the permittivity and the bonds.", "properties": {}}, "caveats": ["The barriers rest on the dipoles of the film's faces, which the potential and the assumed amount of hydrogen set, and the standard errors leave that out. The potential feels no long-range field, and nothing keeps a film unpolarised. So a stack's barriers are for the film's middle, between faces whose own can differ by 2 eV. An insulator that is grown on a sheet may meet it quite differently, and its screening of the sheet's gap isn't included.", "A stack has a gap if r²SCAN gives it over 0.3 eV at its one k-point. The others are averaged in, and the mean is unsound if they are the majority.", "By our own rule, a cell is partly crystallised if its cations' strongest Bragg peak is over half a perfect crystal's. Glassy ones have 0.15 to 0.4 of it, and some lie between.", "The hybrid's gaps of these glasses can miss those of real films by about 2 eV either way. Silica's is 9.9 eV against a measured 8.9 (Afanas'ev and Stesmans, 2000).", "The quick quench leaves defects in some films, such as molecules of water, or silicon with under four anions."], "this_stack": {"electron_barrier_ev": 1.895, "hole_barrier_ev": 2.396, "r2scan_gap_at_one_k_point_ev": 2.001}, "mean_of_all_stacks": {"electron_barrier_ev": 1.829, "hole_barrier_ev": 2.462, "percent_with_a_gap": 100.0}, "partly_crystallised": false, "strongest_bragg_peak_of_the_cations": 0.195, "closest_pair_across_without_hydrogen": {"atoms": "Se–O", "angstrom": 2.98}, "hydrogens_on_no_anion": 0, "oxygens_with_two_or_more_hydrogens": 1, "quench_ps": 14.1, "structure_from_learned_potential": {"lattice_angstrom": [[11.46, 0.0, 0.0], [-5.73, 9.924, 0.0], [0.0, 0.0, 23.214]], "sites_fractional": [["Mo", 0.1492, 0.6661, 0.073], ["Se", 0.8159, 0.3331, 0.0019], ["Se", 0.8141, 0.3315, 0.1424], ["Mo", 0.316, 0.9998, 0.0734], ["Se", 0.9827, 0.667, 0.0014], ["Se", 0.9826, 0.6661, 0.1443], ["Mo", 0.1494, 0.1664, 0.0738], ["Se", 0.8157, 0.8331, 0.0024], ["Se", 0.8174, 0.8337, 0.1455], ["Mo", 0.317, 0.5006, 0.0736], ["Se", 0.9827, 0.1655, 0.0022], ["Se", 0.9833, 0.1679, 0.1449], ["Mo", 0.4827, 0.832, 0.0741], ["Se", 0.1506, 0.5001, 0.0016], ["Se", 0.1494, 0.4997, 0.1442], ["Mo", 0.4825, 0.3328, 0.0742], ["Se", 0.1495, 0.0001, 0.0021], ["Se", 0.1494, 0.9996, 0.1446], ["Mo", 0.6492, 0.6679, 0.0744], ["Se", 0.3166, 0.3335, 0.0033], ["Se", 0.3158, 0.3333, 0.145], ["Mo", 0.8162, 0.9991, 0.0742], ["Se", 0.4834, 0.6673, 0.0022], ["Se", 0.4816, 0.6657, 0.1455], ["Mo", 0.6474, 0.164, 0.0727], ["Se", 0.3166, 0.8333, 0.0021], ["Se", 0.3148, 0.8324, 0.1446], ["Mo", 0.8159, 0.5008, 0.0728], ["Se", 0.482, 0.1669, 0.0018], ["Se", 0.4828, 0.1654, 0.1448], ["Mo", 0.9825, 0.8332, 0.0733], ["Se", 0.6477, 0.5015, 0.0034], ["Se", 0.65, 0.5002, 0.1448], ["Mo", 0.9838, 0.3331, 0.0729], ["Se", 0.6492, 0.9969, 0.003], ["Se", 0.6492, 0.9998, 0.1451], ["O", 0.1388, 0.3436, 0.6305], ["Hf", 0.3911, 0.2462, 0.7023], ["Hf", 0.0838, 0.4827, 0.4546], ["O", 0.0344, 0.0988, 0.3631], ["O", 0.2294, 0.9212, 0.8162], ["O", 0.1588, 0.7985, 0.7163], ["O", 0.6866, 0.4331, 0.8823], ["O", 0.3078, 0.7153, 0.8086], ["O", 0.363, 0.589, 0.6193], ["O", 0.5343, 0.0734, 0.7656], ["Hf", 0.9342, 0.24, 0.6591], ["O", 0.3241, 0.3018, 0.8667], ["Hf", 0.5655, 0.099, 0.536], ["O", 0.3834, 0.2658, 0.445], ["O", 0.9736, 0.7302, 0.6357], ["Hf", 0.2356, 0.943, 0.6371], ["Hf", 0.2647, 0.4552, 0.552], ["O", 0.2347, 0.4112, 0.4434], ["O", 0.3769, 0.0785, 0.5046], ["Hf", 0.4779, 0.6906, 0.802], ["Hf", 0.0053, 0.1836, 0.5188], ["Hf", 0.654, 0.6074, 0.5426], ["O", 0.9621, 0.7704, 0.4605], ["O", 0.0655, 0.3866, 0.5304], ["Hf", 0.1222, 0.2917, 0.377], ["O", 0.8599, 0.8018, 0.7227], ["O", 0.3594, 0.0479, 0.705], ["Hf", 0.8879, 0.4268, 0.3361], ["O", 0.4632, 0.4497, 0.6965], ["Hf", 0.6311, 0.7485, 0.3569], ["Hf", 0.1407, 0.5159, 0.7936], ["Hf", 0.0557, 0.8596, 0.7781], ["O", 0.6263, 0.9096, 0.4035], ["O", 0.9716, 0.6212, 0.3743], ["O", 0.4784, 0.2739, 0.7847], ["O", 0.7093, 0.416, 0.383], ["Hf", 0.9742, 0.9396, 0.4148], ["Hf", 0.5591, 0.0604, 0.671], ["O", 0.9604, 0.2267, 0.4381], ["Hf", 0.0083, 0.744, 0.5485], ["O", 0.7524, 0.4797, 0.2849], ["O", 0.4738, 0.6486, 0.4138], ["Hf", 0.3807, 0.2414, 0.5376], ["Hf", 0.4104, 0.7711, 0.4465], ["O", 0.9238, 0.4123, 0.638], ["Hf", 0.0226, 0.5995, 0.6813], ["O", 0.5203, 0.5928, 0.8586], ["Hf", 0.3893, 0.7816, 0.5925], ["Hf", 0.3764, 0.0884, 0.4155], ["O", 0.749, 0.8709, 0.6468], ["O", 0.5953, 0.7861, 0.2805], ["O", 0.0528, 0.4155, 0.3627], ["O", 0.591, 0.2678, 0.6872], ["O", 0.5789, 0.5439, 0.3499], ["O", 0.8255, 0.5575, 0.5391], ["O", 0.8521, 0.0722, 0.8089], ["O", 0.6428, 0.5247, 0.6189], ["Be", 0.1023, 0.0937, 0.7187], ["Be", 0.6309, 0.249, 0.3781], ["O", 0.4891, 0.1894, 0.3519], ["O", 0.0199, 0.3246, 0.739], ["Hf", 0.7558, 0.9213, 0.7334], ["Hf", 0.1354, 0.7678, 0.4151], ["O", 0.6041, 0.8982, 0.7967], ["Hf", 0.6759, 0.5948, 0.7028], ["O", 0.1111, 0.9823, 0.688], ["Hf", 0.0433, 0.201, 0.7928], ["O", 0.9088, 0.9935, 0.4839], ["O", 0.5977, 0.1511, 0.4436], ["Hf", 0.7452, 0.1076, 0.4228], ["Hf", 0.2807, 0.4599, 0.6889], ["Hf", 0.7003, 0.1148, 0.8118], ["O", 0.6812, 0.5294, 0.782], ["O", 0.5791, 0.2945, 0.5533], ["O", 0.5933, 0.743, 0.5329], ["O", 0.321, 0.5138, 0.7728], ["O", 0.8094, 0.5241, 0.6887], ["O", 0.6014, 0.7149, 0.7354], ["O", 0.1285, 0.3547, 0.8446], ["O", 0.2177, 0.2484, 0.7269], ["O", 0.0787, 0.6544, 0.4895], ["O", 0.8356, 0.792, 0.5635], ["O", 0.3466, 0.8947, 0.41], ["Hf", 0.8308, 0.5505, 0.4479], ["Hf", 0.4474, 0.4581, 0.4228], ["O", 0.1802, 0.5655, 0.7029], ["O", 0.3159, 0.3616, 0.3473], ["O", 0.9325, 0.714, 0.8287], ["O", 0.9992, 0.4949, 0.8634], ["O", 0.3282, 0.185, 0.6208], ["O", 0.1651, 0.9618, 0.4024], ["O", 0.9665, 0.4402, 0.2602], ["Be", 0.5948, 0.2477, 0.761], ["O", 0.1947, 0.2412, 0.5324], ["O", 0.739, 0.3038, 0.7906], ["O", 0.8209, 0.8125, 0.3696], ["O", 0.6573, 0.1316, 0.8909], ["O", 0.1973, 0.7597, 0.5982], ["O", 0.0789, 0.0448, 0.7913], ["Hf", 0.7267, 0.3873, 0.6207], ["O", 0.9133, 0.1009, 0.5939], ["O", 0.65, 0.5491, 0.4598], ["O", 0.4401, 0.4556, 0.5258], ["Hf", 0.8409, 0.5141, 0.8235], ["O", 0.7021, 0.1959, 0.6084], ["O", 0.7365, 0.08, 0.5102], ["O", 0.2245, 0.6502, 0.4094], ["O", 0.959, 0.0778, 0.7029], ["Be", 0.6636, 0.4799, 0.3347], ["O", 0.4234, 0.0121, 0.6025], ["O", 0.993, 0.5541, 0.7641], ["O", 0.7562, 0.2262, 0.3546], ["O", 0.8855, 0.4123, 0.4482], ["O", 0.5903, 0.9404, 0.6035], ["Hf", 0.7321, 0.9219, 0.5607], ["O", 0.7423, 0.0896, 0.706], ["O", 0.1021, 0.941, 0.5753], ["O", 0.4189, 0.8536, 0.6851], ["O", 0.4534, 0.8896, 0.515], ["Hf", 0.3424, 0.8889, 0.7635], ["Hf", 0.5383, 0.4309, 0.8417], ["Hf", 0.9365, 0.8906, 0.6404], ["O", 0.3061, 0.6335, 0.5162], ["H", 0.9234, 0.4428, 0.2251], ["H", 0.6073, 0.8489, 0.2507], ["H", 0.7603, 0.515, 0.2467], ["H", 0.3532, 0.327, 0.3196], ["H", 0.002, 0.4535, 0.8989], ["H", 0.6527, 0.21, 0.9026], ["H", 0.256, 0.3334, 0.8625], ["H", 0.2852, 0.2117, 0.8508]]}, "structure_after_r2scan": {"lattice_angstrom": [[11.46, 0.0, 0.0], [-5.73, 9.924, 0.0], [0.0, 0.0, 23.214]], "sites_fractional": [["Mo", 0.1046, 0.6537, 0.0724], ["Se", 0.7725, 0.3211, 0.0018], ["Se", 0.7702, 0.3199, 0.1431], ["Mo", 0.2718, 0.9871, 0.0724], ["Se", 0.938, 0.6536, 0.0004], ["Se", 0.9383, 0.6536, 0.1442], ["Mo", 0.1043, 0.1532, 0.0732], ["Se", 0.7713, 0.8205, 0.0012], ["Se", 0.7726, 0.8202, 0.1446], ["Mo", 0.273, 0.4875, 0.073], ["Se", 0.9379, 0.153, 0.0012], ["Se", 0.9386, 0.1542, 0.1451], ["Mo", 0.4374, 0.819, 0.0736], ["Se", 0.1061, 0.4868, 0.0015], ["Se", 0.1071, 0.4883, 0.1438], ["Mo", 0.4382, 0.3196, 0.0731], ["Se", 0.1049, 0.9874, 0.0009], ["Se", 0.1051, 0.9863, 0.1442], ["Mo", 0.6045, 0.6544, 0.0732], ["Se", 0.271, 0.3199, 0.0021], ["Se", 0.2718, 0.32, 0.1448], ["Mo", 0.772, 0.9869, 0.0734], ["Se", 0.4385, 0.6542, 0.0011], ["Se", 0.4381, 0.6531, 0.1453], ["Mo", 0.6041, 0.1521, 0.0726], ["Se", 0.2721, 0.8201, 0.001], ["Se", 0.2703, 0.8201, 0.1444], ["Mo", 0.7714, 0.4881, 0.0723], ["Se", 0.4388, 0.1538, 0.0006], ["Se", 0.438, 0.1526, 0.1444], ["Mo", 0.9383, 0.82, 0.0724], ["Se", 0.6034, 0.4879, 0.0016], ["Se", 0.6048, 0.4874, 0.1444], ["Mo", 0.9392, 0.3202, 0.073], ["Se", 0.6039, 0.9839, 0.0022], ["Se", 0.6047, 0.9863, 0.1449], ["O", 0.1522, 0.347, 0.6305], ["Hf", 0.403, 0.2496, 0.7031], ["Hf", 0.0962, 0.4865, 0.4547], ["O", 0.0459, 0.1027, 0.3646], ["O", 0.2426, 0.9253, 0.8161], ["O", 0.1714, 0.8021, 0.7164], ["O", 0.7021, 0.4389, 0.8826], ["O", 0.3206, 0.7194, 0.8085], ["O", 0.3761, 0.5931, 0.6199], ["O", 0.5473, 0.0784, 0.7655], ["Hf", 0.948, 0.2435, 0.6593], ["O", 0.3393, 0.3063, 0.8678], ["Hf", 0.5782, 0.1029, 0.5364], ["O", 0.3951, 0.2692, 0.4456], ["O", 0.9851, 0.7325, 0.6352], ["Hf", 0.2496, 0.949, 0.6364], ["Hf", 0.2775, 0.4592, 0.5524], ["O", 0.2449, 0.4121, 0.4427], ["O", 0.389, 0.0819, 0.5054], ["Hf", 0.4916, 0.6957, 0.8015], ["Hf", 0.0181, 0.1878, 0.5185], ["Hf", 0.6652, 0.6111, 0.5426], ["O", 0.9751, 0.774, 0.4605], ["O", 0.0784, 0.3897, 0.5303], ["Hf", 0.1326, 0.2963, 0.376], ["O", 0.8717, 0.8053, 0.7223], ["O", 0.3711, 0.0513, 0.7053], ["Hf", 0.8963, 0.4267, 0.3366], ["O", 0.4755, 0.4524, 0.6963], ["Hf", 0.6418, 0.7511, 0.3576], ["Hf", 0.1541, 0.5207, 0.7943], ["Hf", 0.0697, 0.8641, 0.7775], ["O", 0.6381, 0.912, 0.4042], ["O", 0.9845, 0.6246, 0.374], ["O", 0.492, 0.2784, 0.7849], ["O", 0.7199, 0.4182, 0.3827], ["Hf", 0.9861, 0.9422, 0.4149], ["Hf", 0.5728, 0.066, 0.6711], ["O", 0.9727, 0.2328, 0.4381], ["Hf", 0.0218, 0.7471, 0.5484], ["O", 0.7716, 0.4919, 0.2855], ["O", 0.4851, 0.6506, 0.4143], ["Hf", 0.3931, 0.2451, 0.5378], ["Hf", 0.4229, 0.7748, 0.4472], ["O", 0.9368, 0.4155, 0.6381], ["Hf", 0.0362, 0.603, 0.6811], ["O", 0.5366, 0.5991, 0.8575], ["Hf", 0.4034, 0.7855, 0.5929], ["Hf", 0.387, 0.0911, 0.4161], ["O", 0.7631, 0.877, 0.647], ["O", 0.6062, 0.7949, 0.2821], ["O", 0.0649, 0.4217, 0.3626], ["O", 0.6037, 0.272, 0.6873], ["O", 0.5905, 0.5466, 0.3493], ["O", 0.8375, 0.5628, 0.5383], ["O", 0.8655, 0.0798, 0.8084], ["O", 0.6565, 0.5301, 0.6189], ["Be", 0.1141, 0.096, 0.7194], ["Be", 0.642, 0.2506, 0.3798], ["O", 0.5008, 0.1908, 0.3527], ["O", 0.0379, 0.331, 0.7386], ["Hf", 0.7692, 0.9267, 0.7334], ["Hf", 0.1481, 0.771, 0.4145], ["O", 0.6167, 0.9034, 0.7962], ["Hf", 0.6886, 0.5989, 0.7029], ["O", 0.1235, 0.9856, 0.688], ["Hf", 0.0576, 0.2057, 0.793], ["O", 0.9212, 0.998, 0.4831], ["O", 0.6106, 0.1551, 0.4446], ["Hf", 0.757, 0.11, 0.4235], ["Hf", 0.2926, 0.4639, 0.6892], ["Hf", 0.7121, 0.1188, 0.812], ["O", 0.6934, 0.5313, 0.7815], ["O", 0.5917, 0.2996, 0.5537], ["O", 0.6029, 0.7465, 0.5337], ["O", 0.335, 0.5182, 0.7728], ["O", 0.8224, 0.5281, 0.689], ["O", 0.6143, 0.7193, 0.7352], ["O", 0.1417, 0.3597, 0.8449], ["O", 0.2296, 0.2505, 0.7274], ["O", 0.0916, 0.6582, 0.4894], ["O", 0.8468, 0.7968, 0.5632], ["O", 0.3601, 0.899, 0.4111], ["Hf", 0.8424, 0.5555, 0.4475], ["Hf", 0.4584, 0.4606, 0.4218], ["O", 0.1946, 0.5711, 0.7027], ["O", 0.3272, 0.3647, 0.3468], ["O", 0.9446, 0.7174, 0.8272], ["O", 0.0125, 0.4998, 0.8632], ["O", 0.341, 0.1872, 0.621], ["O", 0.1777, 0.9659, 0.4028], ["O", 0.9551, 0.4091, 0.2597], ["Be", 0.6079, 0.2523, 0.7607], ["O", 0.2071, 0.2447, 0.5324], ["O", 0.7524, 0.3075, 0.7898], ["O", 0.8315, 0.8152, 0.3705], ["O", 0.6683, 0.1348, 0.8912], ["O", 0.2111, 0.7646, 0.5981], ["O", 0.0901, 0.0472, 0.7912], ["Hf", 0.7396, 0.3917, 0.6209], ["O", 0.9259, 0.1064, 0.5936], ["O", 0.6616, 0.5546, 0.4594], ["O", 0.4524, 0.4592, 0.5267], ["Hf", 0.8545, 0.5179, 0.8228], ["O", 0.7145, 0.2005, 0.6084], ["O", 0.7486, 0.083, 0.5104], ["O", 0.2374, 0.6544, 0.4096], ["O", 0.9727, 0.0828, 0.7032], ["Be", 0.6766, 0.4841, 0.334], ["O", 0.437, 0.0167, 0.6029], ["O", 0.0064, 0.5571, 0.7637], ["O", 0.7661, 0.228, 0.3561], ["O", 0.8979, 0.4176, 0.4479], ["O", 0.6035, 0.9457, 0.6036], ["Hf", 0.7447, 0.9252, 0.5612], ["O", 0.7558, 0.0944, 0.7057], ["O", 0.1139, 0.9441, 0.5749], ["O", 0.4324, 0.8578, 0.6851], ["O", 0.4649, 0.8929, 0.5156], ["Hf", 0.3552, 0.8928, 0.7634], ["Hf", 0.5536, 0.4361, 0.8425], ["Hf", 0.9492, 0.8936, 0.6402], ["O", 0.3173, 0.6352, 0.516], ["H", 0.8977, 0.3924, 0.2268], ["H", 0.6077, 0.8641, 0.2584], ["H", 0.7904, 0.5359, 0.2487], ["H", 0.3648, 0.3325, 0.318], ["H", 0.0164, 0.4576, 0.8985], ["H", 0.6599, 0.2112, 0.903], ["H", 0.2718, 0.3383, 0.864], ["H", 0.2996, 0.2157, 0.8522]]}, "definitions": "The barrier for holes is the channel's valence edge less the insulator's, and that for electrons is the insulator's conduction edge less the channel's. By our own rule, the glass's valence edge passes over one filled level for every 20 anions, which in oxides usually puts it 0.2 to 0.7 eV under the highest, and with nitrogen can put it further. Its conduction edge passes over up to as many empty levels that are spread over fewer than ten atoms.", "run_times": ["r²SCAN and HSE06 on the channel in our DFT code, 2 runs (3 to 12 atoms): 10 to 58 s each on 16 vCPUs (AMD EPYC).", "melt, quench and vibrations of the glass with PET-MAD, 6 runs (104 atoms): 2,281 to 2,843 s each on 4 vCPUs (AMD EPYC).", "r²SCAN relaxation of the glass in our DFT code, 6 runs (104 atoms): 133 to 531 s each on 16 vCPUs (AMD EPYC).", "levels of the glass in our DFT code, once with HSE06 and twice with dielectric-dependent PBE0, 6 runs (104 atoms): 481 to 760 s each on 16 vCPUs (AMD EPYC).", "melt and quench of the film with PET-MAD, 16 runs (131 atoms): 1,726 to 3,492 s each on 4 vCPUs (AMD EPYC).", "relaxation of the sheet on the film with PET-MAD and D3, 16 runs (167 atoms): 483 to 1,497 s each on 4 vCPUs (AMD EPYC).", "r²SCAN+rVV10 relaxation of the stack in our DFT code, 16 runs (167 atoms): 100 to 223 s each on 16 vCPUs (AMD EPYC, Intel Xeon)."]}